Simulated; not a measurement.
{"formula": "Ca6Rh2Au", "space_group": "Immm", "property": "magnetic ground state among collinear orders", "method": {"name": "r²SCAN", "program": "dft", "known_error": "On metals with no moment on V to Ni or in an f shell in our tests, it told rightly whether a magnet has a net moment or is an antiferromagnet in 4 of 7, gave moments to 7 of 18 that have no magnetic order, and made weak magnets' moments several times too large. Its competing phases and elements may have used any of our builds. Put on one zero, their energies agreed within 0.13 meV per atom in nine of ten, but about one magnetic run in fifty ended in another state."}, "notes": ["The moments are spins alone, and a site's is that within a sphere whose radius is about 0.4 of its atom's shortest bond.", "A label such as Rh2 counts that element's sites, in the structure's order.", "The values with spin–orbit coupling rest on a further run, with no atom moved and the spins started along c. All the others leave it out.", "The polarisation is averaged over about 0.1 eV."], "caution": "Some of these results are doubtful; see the notes after them.", "values": {"magnetic_order": "ferromagnetic", "kind_of_order_is_decided_in_this_method": true, "net_moment_μB_per_formula_unit": 0.43, "magnetisation_T": 0.02, "site_moments_μB": {"Rh2": 0.12}, "spin_polarisation_at_fermi_level_percent": 14, "with_spin_orbit": {"net_spin_moment_μB_per_formula_unit": 0.43}, "without_it_on_the_same_k_points": {"net_spin_moment_μB_per_formula_unit": 0.45}, "list_of_orders": [{"order": "parallel spins", "energy_meV_per_magnetic_atom": 0}, {"order": "no moments", "energy_meV_per_magnetic_atom": 5.7}]}, "structure": {"cell": {"a": 9.568, "b": 9.569, "c": 10.673}, "sites": [["Ca", "8l", 0, 0.3058, 0.2453], ["Ca", "8m", 0.1764, 0, 0.1596], ["Ca", "8n", 0.2848, 0.3231, 0], ["Rh", "4g", 0, 0.1914, 0], ["Rh", "4i", 0, 0, 0.3759], ["Au", "2b", 0, 0.5, 0.5], ["Au", "2d", 0.5, 0, 0.5]], "relaxed_in": "r²SCAN", "starting_structure": "a calculated one from the Alexandria database"}, "ground_state": {"method": "r²SCAN", "program": "dft", "energy_above_hull_meV_per_atom": 45}, "notes_on_the_results": {"notes": ["By their coarse meshes of k-points, the list's energies can be several meV off.", "DFT often gives a metal weak moments that the real one lacks, so this one's may not be real.", "This is the lowest state found from six collinear starts. The list's distances and energies, per magnetic atom, are from rougher runs with fewer k-points, on the structure relaxed from parallel spins. With the full k-points, and relaxed only where that promised a gain, the best other state lies 5.8 meV per magnetic atom higher. Most of the moment lies outside the spheres of the atoms that count as magnetic, so these energies aren't couplings between those atoms' spins. The atoms that count as magnetic here are half of the Rh."]}}